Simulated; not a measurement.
{"formula": "SrAgAlF6", "space_group": "P-31c", "property": "effective masses", "method": {"name": "r²SCAN without spin–orbit coupling or phonons, as the bare bands' conductivity masses, averaged over each edge's carriers at 300 K", "program": "The DFT code and BoltzTraP2 26.3.1", "known_error": "We have no test on bands as narrow as its holes', whose masses depend strongly on the functional, and whose real carriers often hop as small polarons, while in our tests the electrons' masses of 12 semiconductors were 8% off HSE06's."}, "notes": ["A carrier's mass is the harmonic mean over directions.", "The distance to the next band is the least at one k-point, among the states within 0.1 eV of the edge.", "Spin–orbit coupling splits a degenerate valence top, and can make the holes' density-of-states mass lighter.", "The remaining notes are on the crystal's structure and ground state.", "r²SCAN puts Cu's and Ag's filled d levels too high, so such a compound's gap is typically 1 to 2 eV too narrow, and can close."], "caution": "Some of these results are doubtful; see the notes after them.", "values": {"electron_mass_mₑ": 0.63, "electron_masses_by_direction_mₑ": {"in the ab plane": 0.61, "along c": 0.66}, "electron_density_of_states_mass_mₑ": 0.62, "effective_density_of_conduction_states_at_300_K_per_cm3": 1.2e+19, "conduction_bottom_at": "Γ", "distance_to_the_next_conduction_band_eV": 1.74, "hole_mass_mₑ": 10, "hole_masses_by_direction_mₑ": {"in the ab plane": 9.9, "along c": 10}, "hole_density_of_states_mass_mₑ": 27, "effective_density_of_valence_states_at_300_K_per_cm3": 3.5e+21, "valence_top_at": "Γ", "distance_to_the_next_valence_band_eV": 0.0}, "structure": {"cell": {"a": 5.911, "c": 8.218}, "sites": [["Ag", "2b", 0, 0, 0], ["Sr", "2c", "1/3", "2/3", 0.25], ["Al", "2d", "2/3", "1/3", 0.25], ["F", "12i", 0.0797, 0.4113, 0.6274]], "relaxed_in": "r²SCAN", "starting_structure": "a calculated one from the Alexandria database"}, "ground_state": {"method": "r²SCAN", "program": "dft", "energy_above_hull_meV_per_atom": 71, "magnetic_order": "none"}, "notes_on_the_results": {"notes": ["Two bands meet at the valence top, to within 5 meV.", "The interpolation failed our checks on a uniform k-mesh of 245 points, so these masses are from one of 700, with any finer points near the band edges.", "A check of the slopes at some points suggests that the interpolation makes the holes about 12% too heavy."]}, "run_times": {"this_property": ["r²SCAN single point with band energies (18 atoms, 48 k-points, bands at 32 k-points): 25 s on 4 vCPUs (Intel Xeon).", "r²SCAN single point with band energies, 9 runs (18 atoms, 48 k-points): from 6 s (bands at 75 k-points) to 51 s (bands at 762 k-points) on 16 vCPUs (Intel Xeon), summing to 3.0 min.", "BoltzTraP2, band interpolation and Boltzmann transport, 2 runs (18 atoms, 5 bands): 4 s (244 irreducible k-points) and 24 s (1,312 irreducible k-points) on 4 vCPUs (AMD EPYC).", "Together these used 51 vCPU-minutes."]}}